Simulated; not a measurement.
{"formula": "CsTiCl5", "space_group": "Imm2", "property": "effective masses", "method": {"name": "r²SCAN+rVV10 without spin–orbit coupling or phonons, as the bare bands' conductivity masses, averaged over each edge's carriers at 300 K", "program": "The DFT code and BoltzTraP2 26.3.1"}, "notes": ["A carrier's mass is the harmonic mean over directions.", "The distance to the next band is the least at one k-point, among the states within 0.1 eV of the edge.", "Values are capped at 50 mₑ. A heavier mass is only rough, and the interpolation's noise can make it far too light.", "Coordinates of k are in the reciprocal axes of the conventional cell.", "The remaining notes are on the crystal's structure and ground state.", "The gap of a halide in r²SCAN+rVV10 is typically 25 to 35% too narrow, by our tests."], "caution": "Some of these results are doubtful; see the notes after them.", "structure": {"cell": {"a": 7.92, "b": 10.309, "c": 6.309}, "sites": [["Cs", "2a", 0, 0, 0], ["Ti", "2b", 0, 0.5, -0.0098], ["Cl", "2b", 0, 0.5, 0.3445], ["Cl", "4c", 0.2077, 0, 0.4939], ["Cl", "4d", 0, 0.3129, 0.8075]], "relaxed_in": "r²SCAN+rVV10", "starting_structure": "a calculated one from the Alexandria database"}, "values": {"electron_mass_mₑ": 13, "electron_masses_by_direction_mₑ": {"along a": 5.4, "along c": 33, "along b": "over 50"}, "electron_density_of_states_mass_mₑ": 19, "effective_density_of_conduction_states_at_300_K_per_cm3": 2.1e+21, "conduction_bottom_at": "zone-boundary point k = (0.5, 0.5, 0.5)", "distance_to_the_next_conduction_band_eV": 0.0, "hole_mass_mₑ": 3.8, "hole_masses_by_direction_mₑ": {"along a": 2.1, "along b": 4.5, "along c": 11}, "hole_density_of_states_mass_mₑ": 4.4, "effective_density_of_valence_states_at_300_K_per_cm3": 2.3e+20, "valence_top_at": "Γ", "distance_to_the_next_valence_band_eV": 0.07}, "ground_state": {"method": "r²SCAN+rVV10", "program": "dft", "energy_above_hull_meV_per_atom": 103, "magnetic_order": "none"}, "notes_on_the_results": {"notes": ["Electrons, whose edge lies at the zone-boundary point k = (0.5, 0.5, 0.5): 5.39 mₑ along a, 32.7 along c and 96 along b, with a harmonic mean of 13.2. Their density-of-states mass, with all bands and valleys, is 18.9 mₑ. At the edge's own wavevector, the next band lies 0.03 eV higher. Among the states within 0.1 eV of the edge, that vertical distance falls to zero."], "on_the_method": {"known_error": "We have no test on bands as narrow as its electrons' and holes', whose masses depend strongly on the functional, and whose real carriers often hop as small polarons."}}, "run_times": {"this_property": ["r²SCAN+rVV10 single point with band energies, 2 runs (7 atoms, 45 k-points): 17 s (bands at 10 k-points) and 31 s (bands at 48 k-points) on 4 vCPUs (Intel Xeon).", "r²SCAN+rVV10 single point with band energies, 3 runs (7 atoms, 45 k-points): from 5 s (bands at 252 k-points) to 24 s (bands at 320 k-points) on 16 vCPUs, summing to 37 s.", "BoltzTraP2, band interpolation and Boltzmann transport (7 atoms, 6 bands, 270 irreducible k-points): 7 s on 4 vCPUs (AMD EPYC).", "Together these used 14 vCPU-minutes."]}}